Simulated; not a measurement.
{"formula": "ScNiAl2", "space_group": "Cmcm", "property": "optical response and colour of a metal", "method": {"name": "r²SCAN", "program": "dft", "known_error": "In our tests on 21 metals, its reflectance near 633 nm missed the measured one by 4 percentage points in the median, but by 19 to 28 in copper, TiN and AuAl₂, and in an earlier test by 38 in VN."}, "notes": ["The spectrum is that of independent particles, without local fields or spin–orbit coupling. The free electrons' damping isn't calculated, but taken as 0.1 eV. The transitions between bands are smeared by 0.1 eV, and their lifetimes, which would smooth peaks and dips, are left out.", "A reflectance is a flat surface's at normal incidence, and the colour is that of its mirror reflection in daylight. They and ε are means over polarisations. The film is free-standing and has that mean ε, and the sunlight is AM1.5G. The sphere is far smaller than the wavelength, and a value for a range is a mean over photon energy.", "The lowest plasmon is taken as the first energy at which ε₁ rises through zero with an ε₂ under 2, or under 5 if that zero is sharp. The strongest peak of energy loss can lie far higher. Over 8 eV ε₁ often grazes zero, so the plasmon can be many eV wide, and another zero could have counted. Its energy hasn't been tested against measurement."], "values": {"unscreened_plasma_energy_of_free_electrons_eV": 4.06, "least_unscreened_plasma_energy_over_polarisations_eV": 3.16, "polarisation_of_plasmon_and_onset": "along a", "lowest_plasmon_eV": 15.6, "interband_onset_eV": null, "reflectance_percent": {"450 nm": 49, "550 nm": 54, "633 nm": 56, "650 nm": 57}, "permittivity_at_633_nm": {"ε1": -2.3, "ε2": 19}, "interband_ε2": {"0.5 eV": 34, "0.75 eV": 27, "1 eV": 18, "1.25 eV": 38, "1.5 eV": 30, "2 eV": 19, "3 eV": 11, "5 eV": 11}, "plasmonic_quality_−ε1/ε2_at_633_nm": 0.12, "colour_CIELAB": {"L*": 78, "a*": 0, "b*": 5, "C*": 5}, "sunlight_absorbed_by_an_opaque_piece_percent": 43, "daylight_through_a_10_nm_film_percent": 25, "width_of_hyperbolic_range_eV": 0.0, "absorption_of_a_small_sphere_in_water_um2_per_um3": {"400 to 700 nm": 18, "700 to 1350 nm": 4.6}, "mean_interband_ε2_from_800_to_2500_nm": 29}, "structure": {"cell": {"a": 3.996, "b": 9.475, "c": 6.663}, "sites": [["Sc", "4c", 0, 0.0664, 0.25], ["Ni", "4c", 0, 0.7896, 0.25], ["Al", "8f", 0, 0.3519, 0.0515]], "relaxed_in": "r²SCAN", "starting_structure": "a calculated one from the Materials Project"}, "ground_state": {"method": "r²SCAN", "program": "dft", "energy_above_hull_meV_per_atom": 0, "magnetic_order": "none"}, "notes_on_the_results": {"notes": ["The free electrons' plasma energy is 4.06 eV (4.8 along a, 4.0 along b and 3.2 along c). The plasmon is given for light polarised along a, where the crystal conducts best. That polarisation's ε₁ first rises through zero at 1.03 eV, but with an ε₂ of 17 that is too damped to count as a plasmon. The lowest zero that is sharp, or has little loss, is the plasmon at 15.60 eV.", "Up to 8 eV, the mean ε₂ of the transitions between bands has a local peak of 38 at 1.3 eV. For light polarised along a, the ε₂ of the transitions between bands is already over 1 at 0.3 eV, the lowest energy that is looked at, so no onset is given. A clear window, in which it stays under 1 just above the plasmon, is looked for only where the plasmon lies under 5 eV.", "At 633 nm, by axis, ε is −4.7 + 15i along a, −3.4 + 19i along b and 1.1 + 23i along c.", "The absorption of a small sphere of it in water has no strong, clear peak between 0.5 and 5 eV, but rises to 44 μm² per μm³ by 5 eV. The sphere's plasmon needs ε₁ near −3.5 and a small ε₂.", "From 2.44 eV to 5.12 eV, ε₁ is negative for one polarisation and positive for another, and that is the widest of several such stretches. But to count as hyperbolic it has to be larger in size than ε₂ in both, and no such range is 0.05 eV wide. Within that stretch it comes nearest at 3.32 eV, where ε is 3.5 + 12i along a, 3.2 + 8.9i along b and −7.4 + 13i along c."]}, "run_times": {"this_property": ["r²SCAN single point with independent-particle optics (8 atoms, 540 k-points, 59 empty bands): 25 min on 4 vCPUs (AMD EPYC)."]}}